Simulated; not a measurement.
{"formula": "Ag2ZnSnTe4", "space_group": "I-4", "property": "point defect", "of": {"defect": "Ag vacancy", "site": ["Ag", "2a", 0, 0, 0]}, "method": {"name": "DD-RSH-CAM supercell at one k-point, with the atoms held where r²SCAN+rVV10 left them after a search in PBEsol, and corrected for its size", "program": "VASP 6.6.1, with our DFT code for the band gap and the permittivities, and pydefect 0.10.1 for the correction"}, "notes": ["Those differ slightly, which adds to the error of any difference between the runs, and can by itself fail a check.", "A shallow level's depth isn't the hybrid's own, since the model takes its mass and permittivity from the study in r²SCAN.", "The remaining notes are on the crystal's structure and ground state.", "The ground state's two gaps alone don't show whether spin–orbit coupling has inverted the bands.", "r²SCAN+rVV10 puts Cu's and Ag's filled d levels too high, so such a compound's gap is typically 0.6 to 1.1 eV too narrow, and can close.", "With spin–orbit coupling a gap in r²SCAN+rVV10 is usually too narrow, unless the bands are inverted, so it needn't be nearer the real one than the gap without."], "caution": "Some of these results are doubtful; see the notes after them.", "structure": {"cell": {"a": 6.388, "c": 12.38}, "sites": [["Ag", "2a", 0, 0, 0], ["Ag", "2c", 0, 0.5, 0.25], ["Zn", "2b", 0, 0, 0.5], ["Sn", "2d", 0, 0.5, 0.75], ["Te", "8g", 0.241, 0.2419, 0.3806]], "relaxed_in": "r²SCAN+rVV10", "starting_structure": "a calculated one, made by putting other elements into a structure from the Materials Project or the Crystallography Open Database and relaxing it with the learned potential PET-OMat"}, "values": {"host_band_gap_eV": 1.08, "stable_charges": [0, -1], "transition_levels": [{"charges": "0/-1", "above_valence_band_eV": 0.04, "below_conduction_band_eV": 1.04, "kind": "shallow acceptor"}]}, "ground_state": {"method": "r²SCAN+rVV10", "program": "our DFT code", "energy_above_hull_meV_per_atom": 18, "magnetic_order": "none"}, "notes_on_the_results": {"notes": ["Charges from +1 to −1 were calculated, in a supercell of 48 atoms whose images lie 11.8 Å apart. There, at one mean-value k-point, away from Γ, VASP relaxed seven defect structures with PBEsol, and then, with r²SCAN+rVV10, the best at each charge that the defect held. A relaxation stops, often at its first step in the second functional, once it is predicted to gain under 4 meV more in the first or 8 meV in the second, and that gain is counted. One that runs out of steps may have up to 50 meV left. The size correction (after Kumagai and Oba) uses a static permittivity of 11.2 to 11.9 by axis, from our DFT code's perturbation theory with r²SCAN. That functional gives this crystal a direct gap of only 0.45 eV, so the permittivity is a rough one, from a coarse k-mesh that avoids the points of high symmetry. Of two sites it is on the one that is lowest at a charge of −1, by 0.07 eV in PBEsol. Its other charges were started only there, and on another site its levels may differ.", "VASP then ran DD-RSH-CAM on two of the defect's structures and on the perfect cell, with the atoms held. Those are the states that were stable in r²SCAN or might become so, and the hybrid hasn't tested any other charge. The valence-band top is the perfect cell's highest level, moved by r²SCAN's step from its k-point to the true top, and the gap of 1.1 eV is DD-RSH-CAM's by our DFT code. These values leave out spin–orbit coupling, which narrows the ground state's gap by 0.18 eV. DD-RSH-CAM's share of exact exchange falls from 100% at short range to 9% at long range, which is the inverse of the crystal's electronic permittivity, and is half way between at 0.4 Å.", "As the Fermi level rises through the gap, the defect's charge goes from 0 to −1. (0/−1) is shallow: no deeper state of its hole was found, and a hydrogen-like model with a calculated band mass of 0.41 free-electron masses binds it by roughly 0.043 eV. No positive state was found to be stable in the gap.", "Counting from the valence-band top, the study from r²SCAN+rVV10's energies, in HSE06's gap of 0.9 eV, has (0/−1) shallow, about 0.043 eV from the valence-band top by a hydrogen-like model.", "At a charge of −1, its 4 nearest Te (at first 2.76 Å away) move about 0.25 Å inwards.", "In DD-RSH-CAM some of the charge is in a band at a charge of 0, so that state is left out.", "These further numbers aren't settled. A state at a charge of 0 isn't counted, since some of the charge is in a band. If it is counted, then by DD-RSH-CAM's own states, at 0 and −1, (0/−1) lies 0.03 eV above the valence-band top. The energy of so spread a hole depends on the cell. At its one k-point, the perfect crystal's highest filled level lies 0.22 eV below the valence-band top, and the hole gains up to 0.15 eV by exchange with itself."], "on_the_method": {"known_error": "This sort of defect wasn't checked systematically, but donors' levels deeper than 0.1 eV were 0.4 eV from measured ones on average, and anion vacancies' 0.2 eV."}}, "run_times": {"this_property": ["Our DFT code, r²SCAN DFPT permittivity and Born charges with their ground state (8 atoms, 144 k-points, further k-points of its own for the field's response): 7.0 min on 4 vCPUs (Intel Xeon 6975P-C).", "Our DFT code, RPA@r²SCAN dielectric matrix at one q-point with its ground state (8 atoms, 4 k-points, 1,054 empty bands, 150 eV screening cutoff): 31 s on 16 vCPUs (AMD EPYC).", "Our DFT code, DD-RSH-CAM single point (8 atoms, 75 k-points): 97 s on 16 vCPUs (AMD EPYC).", "Our DFT code, DD-RSH-CAM's screened stand-in single point with band energies (8 atoms, 75 k-points, bands at 1 k-point): 2.3 min on 16 vCPUs (AMD EPYC).", "Our DFT code, r²SCAN single point, 2 runs (8 atoms): 10 s (36 k-points) and 22 s (144 k-points) on 4 vCPUs.", "Our DFT code, r²SCAN single point with band energies, 2 runs (8 atoms, 5×5×5 k-mesh): 15 s (bands at 3 k-points) and 41 s (bands at 80 k-points) on 4 vCPUs.", "Our DFT code, HSE06 single point with band energies (8 atoms, 75 k-points, bands at 1 k-point): 80 s on 16 vCPUs (AMD EPYC).", "Our DFT code, HSE06 single point (8 atoms, 75 k-points): 65 s on 16 vCPUs (AMD EPYC).", "Our DFT code, r²SCAN single point with band energies (8 atoms, 75 k-points, bands at 4 k-points): 7 s on 4 vCPUs (Intel Xeon 6975P-C).", "Our DFT code, r²SCAN DFPT permittivity and Born charges with their ground state (8 atoms, 32 k-points): 1.8 min on 16 vCPUs (AMD EPYC).", "Our DFT code, r²SCAN DFPT Γ-point phonons with their ground state (8 atoms, 32 k-points): 62 min on 4 vCPUs (Intel Xeon Platinum 8488C).", "pydefect, finite-size charge corrections, 7 runs: 2 to 3 s each on 4 vCPUs (AMD EPYC), summing to 20 s.", "Its runs, timed or not, include those on the perfect crystal, and the semilocal search for the defect's structures."]}}